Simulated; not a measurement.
{"formula": "BaAgGa2Al", "space_group": "I-4m2", "property": "relaxed structure and formation energy", "method": {"name": "r²SCAN", "program": "dft", "known_error": "On alloys and other crystals with few anions or none in our tests, it missed measured formation enthalpies by 0.05 eV per atom and volumes by 1.5% on average. Its competing phases and elements may have used any of our builds. Put on one zero, their energies agreed within 0.13 meV per atom in nine of ten, but about one magnetic run in fifty ended in another state."}, "notes": ["A learned potential took the relaxation's first steps, and DFT finished it. No distortion of lower symmetry was looked for, except any that an order of spins or orbitals brings, so the crystal may be unstable against one.", "The hull is built from a list of measured and predicted phases of these elements, in the same method. Most of those were relaxed by a learned potential and then loosely by DFT, which in a few left the potential's cell as it was.", "In our tests the cohesive energies of 22 transition metals missed by 0.4 eV per atom on average, and a compound carries its elements' errors in proportion.", "The states at the Fermi level are averaged over about 0.1 eV.", "The formation energy is relative to bcc Ba, fcc Ag, α-Ga and fcc Al.", "Our list of phases has no other structure of this formula, so none was compared."], "values": {"formation_energy_eV_per_atom": -0.388, "energy_above_hull_meV_per_atom": 32, "cohesive_energy_eV_per_atom": 3.22, "band_gap_eV": 0.0, "states_at_fermi_level_per_eV_per_atom": 0.37, "unenhanced_sommerfeld_coefficient_mJ_per_K2_per_mol_of_atoms": 0.88, "density_g_per_cm3": 5.98, "volume_Å3_per_atom": 22.87, "magnetic_order": "none", "dimensions_of_bonding": 3, "is_polar": false, "nearest_neighbours_Å": {"Ag–Ga": 2.69, "Ga–Al": 2.69, "Ga–Ga": 2.69, "Ba–Ga": 3.46}, "neighbours": {"Ba": "8 Ga at 3.46 Å, 4 Ag at 3.60 Å and 4 Al at 3.60 Å", "Ag": "4 Ga at 2.69 Å, 4 Al at 3.19 Å and 4 Ba at 3.60 Å [distorted cuboctahedron]", "Ga": "1 Ga at 2.69 Å, 2 Ag at 2.69 Å, 2 Al at 2.69 Å and 4 Ba at 3.46 Å", "Al": "4 Ga at 2.69 Å, 4 Ag at 3.19 Å and 4 Ba at 3.60 Å [distorted cuboctahedron]"}, "lowest_mixture_of_other_formulas": [{"formula": "Ba2Ag5Al5", "space_group": "Amm2", "share_of_atoms": 0.48, "formation_energy_eV_per_atom": -0.306, "structure_is_from": "the Materials Project"}, {"formula": "BaGa4", "space_group": "I4/mmm", "share_of_atoms": 0.4, "formation_energy_eV_per_atom": -0.509, "structure_is_from": "the Materials Project"}, {"formula": "BaGa2", "space_group": "P6/mmm", "share_of_atoms": 0.12, "formation_energy_eV_per_atom": -0.577, "structure_is_from": "the Materials Project"}], "energy_above_that_mixture_meV_per_atom": 32}, "structure": {"cell": {"a": 4.509, "c": 11.248}, "sites": [["Ba", "2a", 0, 0, 0], ["Ag", "2c", 0, 0.5, 0.25], ["Ga", "4e", 0, 0, 0.3804], ["Al", "2d", 0, 0.5, 0.75]], "relaxed_in": "r²SCAN", "before_relaxation": {"source": "a calculated one from the Alexandria database", "space_group": "I-4m2", "cell": {"a": 4.552, "c": 11.289}, "sites": [["Ba", "2a", 0, 0, 0], ["Ag", "2c", 0, 0.5, 0.25], ["Ga", "4e", 0, 0, 0.3806], ["Al", "2d", 0, 0.5, 0.75]]}}, "notes_on_the_results": {"notes": ["No moments survive from a start with parallel spins."]}, "run_times": {"relaxation_and_ground_state": ["The learned potential PET-MAD, first guess at the structure, which DFT may not use (5 atoms): 12 s on 4 vCPUs (Intel Xeon).", "r²SCAN single point, 4 runs (5 atoms): from 8 s (75 k-points, spin-polarised) to 18 s (864 k-points) on 4 vCPUs, summing to 45 s.", "r²SCAN relaxation (5 atoms, 400 k-points, 5 steps): 28 s on 4 vCPUs (Intel Xeon).", "r²SCAN relaxation (5 atoms, 864 k-points, 3 steps): 9 s on 16 vCPUs (AMD EPYC).", "r²SCAN single point with band energies (5 atoms, 400 k-points, bands at 184 k-points): 24 s on 4 vCPUs (AMD EPYC).", "Together these used 9.7 vCPU-minutes."]}}